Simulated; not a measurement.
{"formula": "Bi4Te3S3", "space_group": "R3m", "property": "point defect", "of": {"defect": "Te vacancy", "site": ["Te", "3a", 0, 0, 0.1907]}, "method": {"name": "HSE06 supercell at one k-point, with the atoms held where r²SCAN+rVV10 left them after a search in PBEsol, and corrected for its size", "program": "VASP 6.6.1, with our DFT code for the band gap and the permittivities, and pydefect 0.10.1 for the correction", "known_error": "Seven anion vacancies' levels were 0.5 eV from measured ones on average."}, "notes": ["A shallow level's depth isn't the hybrid's own, since the model takes its mass and permittivity from the study in r²SCAN.", "The remaining notes are on the crystal's structure and ground state.", "Without spin–orbit coupling, the gap in r²SCAN+rVV10 of a compound of Pb, Bi or Po can be far wider than the real one, as it is in PbTe and Bi₂Te₃.", "With spin–orbit coupling a gap in r²SCAN+rVV10 is usually too narrow, so it needn't be nearer the real one than the gap without."], "caution": "Some of these results are doubtful; see the notes after them.", "structure": {"cell": {"a": 4.197, "c": 59.633}, "sites": [["Bi", "3a", 0, 0, 0], ["Bi", "3a", 0, 0, 0.1013], ["Bi", "3a", 0, 0, 0.4937], ["Bi", "3a", 0, 0, 0.6072], ["Te", "3a", 0, 0, 0.1907], ["Te", "3a", 0, 0, 0.4046], ["Te", "3a", 0, 0, 0.9103], ["S", "3a", 0, 0, 0.3038], ["S", "3a", 0, 0, 0.689], ["S", "3a", 0, 0, 0.7979]], "relaxed_in": "r²SCAN+rVV10", "starting_structure": "a calculated one from the Materials Project"}, "values": {"host_band_gap_eV": 0.73, "stable_charges": [2, 1, 0], "further_charges_may_be_stable": true, "transition_levels": [{"charges": "+2/+1", "above_valence_band_eV": 0.73, "below_conduction_band_eV": 0.0, "kind": "shallow donor"}, {"charges": "+1/0", "above_valence_band_eV": 0.73, "below_conduction_band_eV": 0.0, "kind": "shallow donor"}]}, "ground_state": {"method": "r²SCAN+rVV10", "program": "our DFT code", "energy_above_hull_meV_per_atom": 14, "magnetic_order": "none"}, "notes_on_the_results": {"notes": ["Charges from +2 to 0 were calculated, in a supercell of 70 atoms whose images lie 11.1 Å apart. There, at one mean-value k-point, away from Γ, VASP relaxed nine defect structures with PBEsol, and then, with r²SCAN+rVV10, the best at each charge that the defect held. A relaxation stops, often at its first step in the second functional, once it is predicted to gain under 4 meV more in the first or 8 meV in the second, and that gain is counted. One that runs out of steps may have up to 50 meV left. The size correction (after Kumagai and Oba) uses a static permittivity taken as 16 to 94 by axis. In our DFT code's perturbation theory with r²SCAN a polar vibration is too near zero in frequency to fix the permittivity, and that vibration is taken as real and very soft. Of three sites it is on the one that is lowest at a charge of +2, by 0.04 and 0.53 eV in PBEsol. Its other charges were started only there, and on another site its levels may differ.", "VASP then ran HSE06 on three of the defect's structures and on the perfect cell, with the atoms held. Those are the states that were stable in r²SCAN or might become so, and the hybrid hasn't tested any other charge. The valence-band top is the perfect cell's highest level, moved by r²SCAN's step from its k-point to the true top, and the gap of 0.7 eV is HSE06's by our DFT code. Spin–orbit coupling is left out, and may narrow that gap by up to about 1 eV.", "As the Fermi level rises through the gap, the defect's charge goes from +2 to +1, then 0. (+2/+1) is shallow: no deeper state of its electron was found, and a hydrogen-like model with a calculated band mass of 0.29 free-electron masses binds it by under 0.01 eV. (+1/0) is shallow: no deeper state of its electron was found, and a hydrogen-like model with a calculated band mass of 0.29 free-electron masses binds it by under 0.01 eV. No negative state was found to be stable in the gap.", "Counting from the valence-band top, the study from r²SCAN+rVV10's energies, in the same gap, has (+2/+1) shallow, under 0.01 eV from the conduction-band bottom by a hydrogen-like model; (+1/0) shallow, under 0.01 eV from the conduction-band bottom by a hydrogen-like model.", "At a charge of +2, its 3 nearest Bi (at first 3.02 Å away) move about 0.2 Å outwards.", "No run was made at a negative charge, since the search stops where PBEsol shows no level of the defect's own for more electrons, so such a state isn't ruled out."]}, "run_times": {"this_property": ["Our DFT code, r²SCAN single point, 2 runs (10 atoms): 12 s (49 k-points) and 20 s (169 k-points) on 4 vCPUs (AMD EPYC).", "Our DFT code, r²SCAN single point with band energies, 4 runs (10 atoms, 100 k-points): from 13 s (bands at 7 k-points) to 35 s (bands at 55 k-points) on 4 vCPUs, summing to 88 s.", "Our DFT code, HSE06 single point (10 atoms, 49 k-points): 60 s on 16 vCPUs (AMD EPYC).", "Our DFT code, r²SCAN DFPT Γ-point phonons, permittivity and Born charges with their ground state (10 atoms, 169 k-points, 392-point k-mesh for the density and further k-points of its own for the field's response): 6.1 min on 16 vCPUs (Intel Xeon).", "pydefect, finite-size charge corrections, 13 runs: 2 to 8 s each on 4 vCPUs, summing to 46 s.", "Its runs, timed or not, include those on the perfect crystal, and the semilocal search for the defect's structures."]}}